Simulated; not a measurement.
{"formula": "(NH4)2SO3·H2O", "space_group": "P2_1/c", "property": "effective masses", "method": {"name": "r²SCAN+rVV10 without spin–orbit coupling or phonons, as the bare bands' conductivity masses, averaged over each edge's carriers at 300 K", "program": "The DFT code and BoltzTraP2 26.3.1"}, "notes": ["A carrier's mass is the harmonic mean over directions.", "The distance to the next band is the least at one k-point, among the states within 0.1 eV of the edge.", "A density-of-states mass gives the effective density of states at 300 K, and can lie under the conductivity mass where a band isn't parabolic.", "Coordinates of k are in the reciprocal axes of the conventional cell.", "The remaining notes are on the crystal's structure and ground state.", "In a crystal of molecules, the gap in r²SCAN+rVV10 was typically 35 to 45% narrower than by G₀W₀ in our tests."], "caution": "Some of these results are doubtful; see the notes after them.", "structure": {"cell": {"a": 6.279, "b": 7.973, "c": 12.248, "beta": 98.79}, "sites": [["N", "4e", 0.193, 0.2013, 0.3492], ["N", "4e", 0.2349, 0.6971, 0.4105], ["H", "4e", 0.0576, 0.1285, 0.3221], ["H", "4e", 0.0802, 0.7606, 0.9141], ["H", "4e", 0.1884, 0.1898, 0.8026], ["H", "4e", 0.196, 0.2259, 0.4327], ["H", "4e", 0.2307, 0.6112, 0.3473], ["H", "4e", 0.2973, 0.6427, 0.4856], ["H", "4e", 0.3223, 0.0809, 0.1062], ["H", "4e", 0.3262, 0.1285, 0.341], ["H", "4e", 0.3325, 0.7047, 0.8928], ["H", "4e", 0.4173, 0.5561, 0.6901], ["S", "4e", 0.2691, 0.0392, 0.6159], ["O", "4e", 0.1547, 0.0092, 0.7166], ["O", "4e", 0.2024, 0.2185, 0.5784], ["O", "4e", 0.3752, 0.5348, 0.611], ["O", "4e", 0.4913, 0.5533, 0.836]], "relaxed_in": "r²SCAN+rVV10", "starting_structure": "a calculated one from the Materials Project"}, "values": {"electron_mass_mₑ": 1.2, "electron_masses_by_direction_mₑ": {"at 2° from the normal to the bc plane": 0.82, "at 2° from c": 1.1, "along b": 2.5}, "electron_density_of_states_mass_mₑ": 1.3, "effective_density_of_conduction_states_at_300_K_per_cm3": 3.6e+19, "conduction_bottom_at": "Γ", "distance_to_the_next_conduction_band_eV": 0.28, "hole_mass_mₑ": 18, "hole_masses_by_direction_mₑ": {"at 2° from a": 13, "at 2° from the normal to the ab plane": 21, "along b": 23}, "hole_density_of_states_mass_mₑ": 14, "effective_density_of_valence_states_at_300_K_per_cm3": 1.3e+21, "valence_top_at": "near k = (0.5, 0.25, 0)", "distance_to_the_next_valence_band_eV": 0.0}, "ground_state": {"method": "r²SCAN+rVV10", "program": "dft", "energy_above_hull_meV_per_atom": 32, "magnetic_order": "none"}, "notes_on_the_results": {"notes": ["The remaining notes are on the crystal's structure and ground state.", "Learned potentials relaxed some other structures of this formula and put them higher, and DFT didn't calculate them, so one may still be lower."], "on_the_method": {"known_error": "We have no test on crystals of molecules or on bands as narrow as its holes', whose masses depend strongly on the functional, and whose real carriers often hop as small polarons."}}, "run_times": {"this_property": ["r²SCAN+rVV10 single point with band energies, 7 runs (68 atoms, 16 k-points): from 9 s (bands at 1 k-point) to 86 s (bands at 197 k-points) on 16 vCPUs, summing to 4.8 min.", "BoltzTraP2, band interpolation and Boltzmann transport (68 atoms, 6 bands, 528 irreducible k-points): 13 s on 4 vCPUs (Intel Xeon).", "Together these used 77 vCPU-minutes."]}}